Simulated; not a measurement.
{"formula": "NaHF2", "space_group": "Pnnm", "property": "infrared spectrum", "method": {"name": "r²SCAN, from the harmonic vibrations at Γ and the Born charges", "program": "dft", "known_error": "In our tests of r²SCAN on 200 measured infrared and Raman lines of 41 crystals, half of the frequencies were within 1.6% and nine in ten within 7%, soft ones worst, but no intensity was compared with a measurement."}, "notes": ["Only a few kinds of bond are examined in naming a mode's motion, so it may also stretch others.", "The lines are at their harmonic, transverse frequencies. Stability away from Γ wasn't calculated. Intensities are areas, averaged over directions and for a mole of the formula as it's written. A relative one has the largest as 100, and is null where symmetry forbids the line. Brackets give the direction of the field that is absorbed. Only the main shares of the kinetic energy are given.", "The remaining notes are on the crystal's structure and ground state.", "The gap of a halide in r²SCAN is typically 25 to 35% too narrow, by our tests."], "caution": "Some of these results are doubtful; see the notes after them.", "values": {"infrared_active_lines": 12, "strongest_line_cm-1": 1511, "its_intensity_km_per_mol": 1981, "total_intensity_km_per_mol": 4412, "highest_polar_longitudinal_frequency_cm-1": 1966, "lines": [{"frequency_cm-1": 75, "symmetry": "Au", "relative_intensity": null, "raman_active": false, "kinetic_energy": "F 57%, Na 41%", "motion": "shifts HF₂ groups"}, {"frequency_cm-1": 105, "symmetry": "B2u (∥ b)", "relative_intensity": 0, "raman_active": false, "kinetic_energy": "F 59%, Na 39%", "motion": "shifts HF₂ groups"}, {"frequency_cm-1": 147, "symmetry": "B3u (∥ a)", "relative_intensity": 0, "raman_active": false, "kinetic_energy": "F 61%, Na 36%", "motion": "shifts HF₂ groups"}, {"frequency_cm-1": 158, "symmetry": "B3g", "relative_intensity": null, "raman_active": true, "kinetic_energy": "F 100%", "motion": "turns HF₂ groups"}, {"frequency_cm-1": 159, "symmetry": "B2g", "relative_intensity": null, "raman_active": true, "kinetic_energy": "F 100%", "motion": "turns HF₂ groups"}, {"frequency_cm-1": 195, "symmetry": "B3u (∥ a)", "relative_intensity": 5, "raman_active": false, "kinetic_energy": "Na 77%, F 23%"}, {"frequency_cm-1": 200, "symmetry": "B2u (∥ b)", "relative_intensity": 3, "raman_active": false, "kinetic_energy": "Na 73%, F 27%"}, {"frequency_cm-1": 200, "symmetry": "Ag", "relative_intensity": null, "raman_active": true, "kinetic_energy": "F 100%", "motion": "turns HF₂ groups"}, {"frequency_cm-1": 237, "symmetry": "B1u (∥ c)", "relative_intensity": 4, "raman_active": false, "kinetic_energy": "Na 63%, F 36%"}, {"frequency_cm-1": 242, "symmetry": "Au", "relative_intensity": null, "raman_active": false, "kinetic_energy": "Na 59%, F 40%"}, {"frequency_cm-1": 251, "symmetry": "B1g", "relative_intensity": null, "raman_active": true, "kinetic_energy": "F 100%", "motion": "turns HF₂ groups"}, {"frequency_cm-1": 263, "symmetry": "B2u (∥ b)", "relative_intensity": 2, "raman_active": false, "kinetic_energy": "Na 50%, F 49%"}, {"frequency_cm-1": 264, "symmetry": "B3u (∥ a)", "relative_intensity": 2, "raman_active": false, "kinetic_energy": "F 51%, Na 48%"}, {"frequency_cm-1": 645, "symmetry": "Ag", "relative_intensity": null, "raman_active": true, "kinetic_energy": "F 100%", "motion": "stretches H–F symmetrically"}, {"frequency_cm-1": 656, "symmetry": "B1g", "relative_intensity": null, "raman_active": true, "kinetic_energy": "F 100%", "motion": "stretches H–F symmetrically"}, {"frequency_cm-1": 1199, "symmetry": "Au", "relative_intensity": null, "raman_active": false, "kinetic_energy": "H 97%", "motion": "bends HF₂ groups"}, {"frequency_cm-1": 1210, "symmetry": "B1u (∥ c)", "relative_intensity": 7, "raman_active": false, "kinetic_energy": "H 97%", "motion": "bends HF₂ groups"}, {"frequency_cm-1": 1236, "symmetry": "B3u (∥ a)", "relative_intensity": 32, "raman_active": false, "kinetic_energy": "H 98%", "motion": "bends HF₂ groups"}, {"frequency_cm-1": 1252, "symmetry": "B2u (∥ b)", "relative_intensity": 23, "raman_active": false, "kinetic_energy": "H 98%", "motion": "bends HF₂ groups"}, {"frequency_cm-1": 1463, "symmetry": "B2u (∥ b)", "relative_intensity": 45, "raman_active": false, "kinetic_energy": "H 97%", "motion": "stretches H–F antisymmetrically"}, {"frequency_cm-1": 1511, "symmetry": "B3u (∥ a)", "relative_intensity": 100, "raman_active": false, "kinetic_energy": "H 97%", "motion": "stretches H–F antisymmetrically"}]}, "structure": {"cell": {"a": 4.689, "b": 5.495, "c": 3.378}, "sites": [["Na", "2a", 0, 0, 0], ["H", "2c", 0, 0.5, 0], ["F", "4g", 0.1989, 0.3819, 0]], "relaxed_in": "r²SCAN", "starting_structure": "a calculated one from the Materials Cloud three-dimensional crystals database, as copied in the data set Massive Atomic Diversity"}, "ground_state": {"method": "r²SCAN", "program": "dft", "energy_above_hull_meV_per_atom": 0, "magnetic_order": "none"}, "notes_on_the_results": {"notes": ["By symmetry, the optical modes are 2Ag + 2B1g + B2g + B3g, seen in Raman spectra alone; 2B1u + 5B2u + 5B3u, seen in infrared spectra alone; and 3Au, seen in neither.", "The Born charges, as means over directions and each element's atoms, are 1.03 for Na, 0.90 for H and −0.96 for F. A line's dipole needn't follow from the mean Born charges, since their principal values run from 0.35 to 1.95 for H and from −1.46 to −0.69 for F.", "A proton lies in a short hydrogen bond, which harmonic vibrations describe poorly."]}, "run_times": {"this_property": ["r²SCAN DFPT Γ-point phonons, permittivity and Born charges with their ground state (8 atoms, 120 k-points, further k-points of its own for the field's response): 17 s on 16 vCPUs (Intel Xeon)."]}}